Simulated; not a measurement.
{"formula": "KBr·H2O", "space_group": "Pmma", "property": "refractive index and optical absorption", "method": {"name": "r²SCAN+rVV10 by independent particles, moved to HSE06's gap, without excitons, local fields, phonons or spin–orbit coupling", "program": "dft", "known_error": "In our tests on 54 crystals with direct gaps over 1.2 eV, it missed the refractive index measured below the gap by 3% on average, while Abbe numbers were about a quarter too high, and absorption near the edge was often only half the measured."}, "notes": ["Local fields would lower the index and the absorption most for light polarised perpendicular to its layers. In our tests on four layered semiconductors, that index less the one within the layers was 0.2 to 0.6 too high, so a large birefringence may be half the real one, and a small one many times too small or of the wrong sign.", "The remaining notes are on the crystal's structure and ground state.", "The gap in r²SCAN+rVV10 is typically 20 to 30% too narrow, by our tests."], "caution": "Some of these results are doubtful; see the notes after them.", "structure": {"cell": {"a": 8.012, "b": 4.582, "c": 5.496}, "sites": [["K", "2a", 0, 0, 0], ["O", "2e", 0.25, 0, 0.3363], ["H", "4k", 0.25, 0.1668, 0.4465], ["Br", "2f", 0.25, 0.5, 0.7737]], "relaxed_in": "r²SCAN+rVV10", "starting_structure": "a calculated one, made by putting other elements into a structure from the Materials Project or the Crystallography Open Database and relaxing it with the learned potential PET-OMat"}, "values": {"refractive_index_at_long_wavelengths": 1.53, "electronic_permittivity": 2.34, "refractive_index_at_589_nm": 1.55, "refractive_index_at_589_nm_by_polarisation": {"along a": 1.52, "along b": 1.57, "along c": 1.56}, "birefringence_at_long_wavelengths": 0.045, "birefringence_at_589_nm": 0.046, "abbe_number": 43, "onset_of_direct_absorption_at_1_per_μm_eV": 5.79, "onset_above_band_gap_eV": 0.08, "onset_of_direct_absorption_at_10_per_μm_eV": 6.54, "direct_absorption_at_589_nm_per_μm": 0, "efficiency_of_an_ideal_solar_cell_0.5_μm_thick_by_direct_absorption_percent": 0.0}, "ground_state": {"method": "r²SCAN+rVV10", "program": "dft", "energy_above_hull_meV_per_atom": 30, "magnetic_order": "none"}, "notes_on_the_results": {"notes": ["Every transition is moved up by 0.76 eV, which makes the least direct gap 5.71 eV, as in HSE06. That is also its band gap.", "The transition across r²SCAN+rVV10's least direct gap, at Γ, is allowed: its Kane energy 2|p|²/m is 1.47 eV, as a mean over polarisations (4.4 along a, 0.00 along b and 0.00 along c). Another strong transition lies only 0.11 eV higher, and isn't counted.", "Some polarisation reaches 1 per μm at 5.72 eV, and at 5.84 eV all of them do, a spread of 0.12 eV. By axis, it is first reached at 5.72 eV along a, 5.84 eV along b and 5.81 eV along c.", "Up to 13 eV, the mean ε₂, smoothed by 0.1 eV, has a peak of 3.8 at 9.0 eV.", "Spin–orbit coupling, which is left out, narrows the least direct gap by 0.13 eV, and may move the onsets by as much.", "The onsets share the error of HSE06's gap. In our tests on crystals other than halides to which it gave 4 to 6 eV, HSE06 missed 14 measured band gaps by 0.4 eV on average, nearly always too narrow, and 28 edges of absorption by as much, either way."]}, "run_times": {"this_property": ["HSE06 single point with band energies (10 atoms, 24 k-points, bands at 4 k-points): 10 s on 16 vCPUs (Intel Xeon).", "r²SCAN+rVV10 single point with independent-particle optics (10 atoms, 90 k-points, 64 bands, k·p interpolation between the k-points): 51 s on 4 vCPUs (Intel Xeon).", "r²SCAN+rVV10 single point with independent-particle optics (10 atoms, 90 k-points, 1 k-point for the optics, 24 empty bands): 24 s on 4 vCPUs (Intel Xeon).", "Together these used 7.7 vCPU-minutes."]}}